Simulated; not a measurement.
{"formula": "Au3Ge2Sb2", "space_group": "C2/m", "property": "Mössbauer parameters", "of": {"nucleus": "121Sb"}, "method": {"name": "r²SCAN", "program": "dft", "known_error": "In our tests its isomer shifts missed 16 measured ones by 0.5 mm/s on average, and its quadrupole couplings missed 83 measured ones of various elements, three of them Sb's, by 10% in the median."}, "notes": ["The parameters are for atoms at rest. Velocities are for the γ ray of 37.13 keV. The coupling is eQVzz, for the ground level's tabulated quadrupole moment Q of −543 mb (Stone, IAEA, INDC(NDS)-0833, 2021).", "The isomer shift is against InSb, from the density at the nucleus by a straight line that is fitted to the measured shifts of 16 sites. In our tests that line put InSb itself at +0.47 mm/s, and not at zero. How well it ranks similar crystals hasn't been tested.", "Spin–orbit coupling is left out, which can move the gradients at and beside Au and Sb. In our tests it moved some heavy elements' by next to nothing, and Bi's in Bi₂Se₃ by over half."], "values": {"sites": {"Sb": {"isomer_shift_mm_per_s": -2.92, "quadrupole_coupling_mm_per_s": -3.71, "Vzz_1e21_V_per_m2": 8.46, "asymmetry": 0.16, "Vzz_axis": "at 70° to its shortest bond (to Au)"}}}, "structure": {"cell": {"a": 12.969, "b": 4.334, "c": 5.672, "beta": 90.13}, "sites": [["Au", "2a", 0, 0, 0], ["Au", "4i", 0.3185, 0, 0.5253], ["Ge", "4i", 0.0885, 0, 0.413], ["Sb", "4i", 0.3649, 0, 0.0298]], "relaxed_in": "r²SCAN", "starting_structure": "a calculated one from the Alexandria database"}, "ground_state": {"method": "r²SCAN", "program": "dft", "energy_above_hull_meV_per_atom": 90, "magnetic_order": "none"}, "notes_on_the_results": {"notes": ["By Löwdin's projections, Sb's valence shell holds 1.87 s and 3.26 p electrons, of which the p orbital along the axis of Vzz holds 1.04 electrons, and the two across it 1.11 each on average. These counts move charge from anions to cations, so they compare only between sites with like neighbours, and to about 0.03 electron. In our tests an imbalance of under 0.2 electron followed the gradient poorly. In a few test crystals an s electron was worth about −19 mm/s of shift, and a p electron +1.", "The remaining notes are on the crystal's structure and ground state.", "The crystal's relaxation began in space group P-1 with 7 atoms in the primitive cell, and ended within 0.03 Å of the higher symmetry of space group C2/m."]}, "run_times": {"this_property": ["r²SCAN single point with electric field gradients, 2 runs (7 atoms): 20 s (1,152 k-points) and 36 s (2,560 k-points) on 16 vCPUs (AMD EPYC).", "r²SCAN single point (7 atoms, 600 k-points): 21 s on 16 vCPUs (AMD EPYC).", "Together these used 21 vCPU-minutes."]}}